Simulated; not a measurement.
{"formula": "Y3HfSb5", "space_group": "P6_3/mcm", "property": "relaxed structure and formation energy", "method": {"name": "r²SCAN+rVV10", "program": "dft"}, "notes": ["A learned potential took the relaxation's first steps, and DFT finished it. No distortion of lower symmetry was looked for, except any that an order of spins or orbitals brings, so the crystal may be unstable against one.", "The values with spin–orbit coupling rest on a further run, with no atom moved. All the others leave it out.", "The hull is built from a list of measured and predicted phases of these elements, in the same method. Most of those were relaxed by a learned potential and then loosely by DFT, which in a few left the potential's cell as it was.", "In our tests the cohesive energies of 22 transition metals missed by 0.4 eV per atom on average, and a compound carries its elements' errors in proportion.", "The states at the Fermi level are averaged over about 0.1 eV.", "A label such as Sb1 counts that element's sites, in the structure's order.", "The formation energy is relative to hcp Y (ferromagnetic in r²SCAN+rVV10, unlike the real metal; the moments lower that metal by about 40 meV per Y atom), hcp Hf and rhombohedral Sb.", "Our list of phases has no other structure of this formula, so none was compared."], "structure": {"cell": {"a": 9.292, "c": 6.188}, "sites": [["Y", "6g", 0.3819, 0, 0.25], ["Hf", "2b", 0, 0, 0], ["Sb", "4d", "1/3", "2/3", 0], ["Sb", "6g", 0.7337, 0, 0.25]], "relaxed_in": "r²SCAN+rVV10", "before_relaxation": {"source": "a guess, made by putting other elements into another crystal's structure, and relaxing or resizing it with learned potentials", "space_group": "P6_3/mcm", "cell": {"a": 9.294, "c": 6.244}, "sites": [["Y", "6g", 0.3837, 0, 0.25], ["Hf", "2b", 0, 0, 0], ["Sb", "4d", "1/3", "2/3", 0], ["Sb", "6g", 0.7351, 0, 0.25]]}}, "values": {"formation_energy_eV_per_atom": -1.016, "energy_above_hull_meV_per_atom": 86, "cohesive_energy_eV_per_atom": 4.76, "band_gap_eV": 0.0, "states_at_fermi_level_per_eV_per_atom": 0.38, "unenhanced_sommerfeld_coefficient_mJ_per_K2_per_mol_of_atoms": 0.9, "density_g_per_cm3": 7.57, "volume_Å3_per_atom": 25.7, "magnetic_order": "none", "formation_energy_with_spin_orbit_eV_per_atom": -1.022, "band_gap_with_spin_orbit_eV": 0.0, "states_at_fermi_level_with_spin_orbit_per_eV_per_atom": 0.36, "dimensions_of_bonding": 3, "is_polar": false, "nearest_neighbours_Å": {"Hf–Sb": 2.92, "Sb–Sb": 3.09, "Y–Sb": 3.15}, "neighbours": {"Y": "9 Sb at 3.15 to 3.29 Å and 2 Y at 3.79 Å", "Hf": "6 Sb at 2.92 Å and 2 Hf at 3.09 Å", "Sb1": "2 Sb at 3.09 Å and 6 Y at 3.29 Å", "Sb2": "2 Hf at 2.92 Å and 5 Y (2 at 3.15, 1 at 3.27 and 2 at 3.28 Å)"}, "shortest_distances_of_other_pairs_Å": {"Y–Hf": 3.87}, "lowest_mixture_of_other_formulas": [{"formula": "YSb", "space_group": "Fm-3m", "share_of_atoms": 0.667, "formation_energy_eV_per_atom": -1.405, "structure_is_from": "the Materials Project"}, {"formula": "HfSb2", "space_group": "Pnnm", "share_of_atoms": 0.333, "formation_energy_eV_per_atom": -0.496, "structure_is_from": "the Materials Project"}], "energy_above_that_mixture_meV_per_atom": 86}, "notes_on_the_results": {"notes": ["The relaxed crystal is itself among the listed phases, one built by analogy with a form of Ce₃HfSb₅.", "No lower state came from starting with parallel spins."], "on_the_method": {"known_error": "On compounds with a large volume per atom in our tests, it missed measured formation enthalpies by 0.06 eV per atom and volumes by 1.7% on average. Its competing phases and elements may have used any of our builds. Put on one zero, their energies agreed within 0.13 meV per atom in nine of ten, but about one magnetic run in fifty ended in another state."}}, "run_times": {"relaxation_and_ground_state": ["The learned potential PET-MAD, first guess at the structure, which DFT may not use (18 atoms): 8 s on 4 vCPUs (AMD EPYC).", "r²SCAN+rVV10 single point, 2 runs (18 atoms): 23 s (96 k-points, light settings) and 43 s (36 k-points, spin-polarised) on 4 vCPUs (Intel Xeon).", "r²SCAN+rVV10 single point, 3 runs (18 atoms): from 9 s (96 k-points, spin-polarised, light settings) to 17 s (216 k-points) on 16 vCPUs, summing to 40 s.", "r²SCAN+rVV10 relaxation, 2 runs (18 atoms): 19 s (96 k-points, 5 steps) and 19 s (216 k-points, 4 steps) on 16 vCPUs (Intel Xeon).", "r²SCAN+rVV10 single point with band energies (18 atoms, 175 k-points, bands at 72 k-points): 33 s on 16 vCPUs (Intel Xeon).", "r²SCAN+rVV10 single point with density of states (18 atoms, 80 k-points, 640-point k-mesh for the density of states): 19 s on 16 vCPUs (Intel Xeon).", "r²SCAN+rVV10+SOC single point with density of states (18 atoms, 80 k-points, 640-point k-mesh for the density of states): 61 s on 16 vCPUs (Intel Xeon).", "Together these used 56 vCPU-minutes."]}}